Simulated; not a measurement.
{"formula": "V2IrPd", "space_group": "P4/mmm", "property": "electric field gradients and quadrupole couplings", "method": {"name": "r²SCAN", "program": "our DFT code", "known_error": "These runs use our DFT code's usual PAW data, as the ground state did."}, "notes": ["The gradients are for atoms at rest. Vzz is the tensor's principal value of largest size. A coupling is the size of eQVzz/h, for the isotope's tabulated quadrupole moment Q (Stone, IAEA, INDC(NDS)-0833, 2021).", "Spin–orbit coupling is left out, which can move the gradients at and beside Ir. In our tests it moved some heavy elements' by next to nothing, and Bi's in Bi₂Se₃ by over half.", "The gradients are those of the magnetic state, whose order, uneven filling of the orbitals or slight distortion can give a site a gradient or an asymmetry that the structure's symmetry forbids. Where it makes a site's atoms differ, the largest is given. An NQR line leaves out the hyperfine field of that order, which would split it.", "The remaining notes are on the crystal's structure and ground state.", "r²SCAN can give a metal moments that are too large, or that the real one lacks, and can choose the wrong order."], "caution": "Some of these results are doubtful; see the notes after them.", "values": {"sites": {"V": {"Vzz_1e21_V_per_m2": 2.96, "asymmetry": 0.0, "isotope": "51V", "quadrupole_coupling_size_MHz": 3.72, "highest_NQR_line_MHz": 0.796}, "Ir": {"Vzz_1e21_V_per_m2": 8.1, "asymmetry": 0.0, "Vzz_axis": "along c", "isotope": "191Ir", "quadrupole_coupling_size_MHz": 160, "highest_NQR_line_MHz": 79.9}, "Pd": {"Vzz_1e21_V_per_m2": 2.24, "asymmetry": 0.0, "isotope": "105Pd", "quadrupole_coupling_size_MHz": 35.8, "highest_NQR_line_MHz": 10.7}}}, "structure": {"cell": {"a": 2.728, "c": 7.507}, "sites": [["V", "2g", 0, 0, 0.2402], ["Ir", "1c", 0.5, 0.5, 0], ["Pd", "1d", 0.5, 0.5, 0.5]], "relaxed_in": "r²SCAN", "starting_structure": "a calculated one from the Alexandria database"}, "ground_state": {"method": "r²SCAN", "program": "our DFT code", "energy_above_hull_meV_per_atom": 77, "magnetic_order": "antiferromagnetic"}, "notes_on_the_results": {"notes": ["By Löwdin's projections in our DFT code, Ir's d orbitals hold 7.92 electrons, and dxy + dx²−y² − (dxz + dyz)/2 − dz² is +0.02, with z along the axis of Vzz. These counts move charge from anions to cations, so they compare only between sites with like neighbours, and to about 0.03 electron. A positive imbalance makes Vzz more positive, but uneven p orbitals, which aren't counted, often outweigh it.", "The gradient at Pd is what is left of large parts that cancel. In our repeats of gradients over 0.3 × 10²¹ V/m² that passed our other checks, our DFT code's and VASP's sizes differed by over a quarter at 3 of 36 sites of Pd.", "The gradient at Ir is less sure than the known error says.", "At V and Pd, a coarser mesh of k-points may change the gradient by up to a quarter, or by 0.04 × 10²¹ V/m² where it is small."]}, "run_times": {"this_property": ["Our DFT code, r²SCAN single point with electric field gradients (8 atoms, 3,584 k-points, spin-polarised): 1.9 min on 16 vCPUs (Intel Xeon).", "Our DFT code, r²SCAN single point with electric field gradients on a coarser k-mesh as a check (8 atoms, 1,690 k-points, spin-polarised): 3.9 min on 4 vCPUs (Intel Xeon).", "Our DFT code, r²SCAN single point (8 atoms, 1,944 k-points, spin-polarised): 33 s on 16 vCPUs (AMD EPYC).", "Together these used 55 vCPU-minutes."]}}